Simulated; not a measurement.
{"material": "amorphous SiO₂/largely crystalline HfO₂ with an oxide layer of 75% Ta and 25% Pr", "family": "dipole layers between amorphous silica and largely crystalline hafnia", "design": {"dopant": "Pr", "codopant": "Ta", "share": 75}, "added_cations_1e14_per_cm2": {"Pr": 1.81, "Ta": 5.44}, "method": "Learned potentials made this structure. NEP89 quenched the two films, and PET-MAD relaxed them, and then, with every mass set to 25 u, melted the middle of the stack at 5000 K, held it at 3200 K for 4.5 ps, cooled it to 1400 K in 9 ps and then to 100 K, and relaxed it. r²SCAN in our DFT code at 500 eV (PAW, Γ point, dipole correction) then relaxed it for up to 12 steps, towards 0.12 eV/Å. Atoms tagged 0 stayed where the potentials put them, and those tagged 2 moved as one body. The undoped stacks' and crystalline oxides' values were calculated beforehand in our DFT code, with the same PAW files. A threshold shift is the vacuum step of a blank, which is the same stack with a layer of HfO₂, less this stack's. The learned potential is poor for open 4f shells, so it melted La in place of Pr, and only the DFT relaxation tells the two apart. There Pr is trivalent, with its 4f electrons held in the core, so their levels are left out of the gap.", "check_against_measurements": "This method missed its check: for six elements, differences between mean shifts were 0.32 V off, where 0.25 was allowed and predicting no change gives 0.44. That supports a large change's direction, and not its size. The other quantities are unchecked. No measured shift was compared for Pr.", "limits": "There is no silicon channel, gate metal or fixed charge, and the layer was put at the interface by hand. The potentials have no explicit long-range electrostatics. PET-MAD's energies favour large dipoles more than r²SCAN's do, so it probably exaggerates differences between layers. The slab's free faces can set its gap. The melt's height is fixed by an assumed volume for each oxide, which the added thickness mostly repeats.", "note": "This is one small glass. Its step scatters from glass to glass by 0.6 to 1.2 V, depending on the layer, so only the mean of many is a prediction. A state's shares are as our DFT code divides it among the atoms, and another division would give other shares.", "caution": "Some of these results are doubtful; see the notes after them.", "zero_of_the_shifts": "The blank only adds HfO₂ to HfO₂, which should shift nothing, yet its vacuum step lies 0.26 ± 0.05 V from that of the stack with no layer, for an unknown cause. So the zero of these shifts is unsure by about that much, and those from the blank were mostly more negative than the measured ones. This layer's mean shift is negative from the blank and positive from the stack with no layer, so the calculation doesn't show which way it moves a threshold.", "threshold_shift_of_all_cells_V": {"mean": -0.26, "standard_error": 0.074, "cells": 127, "mean_from_the_stack_with_no_layer": 0.009}, "r2SCAN": {"vacuum_step_hafnia_less_silica_eV": -0.22, "slab_gap_eV": 3.209, "highest_filled_state_shares": {"O": 0.96, "Si": 0.0, "Hf": 0.04, "Pr": 0.0, "Ta": 0.01}, "lowest_empty_state_shares": {"O": 0.34, "Si": 0.02, "Hf": 0.01, "Pr": 0.01, "Ta": 0.62}, "threshold_shift_V": -0.778, "largest_force_left_eV_per_angstrom": 0.035, "dopants": {"Pr": {"effective_coordination_number": 5.94, "oxygen_bond_angstrom": 2.443, "share_of_its_oxygens_on_Si": 0.42, "share_of_its_oxygens_on_Hf": 0.42}, "Ta": {"effective_coordination_number": 5.07, "oxygen_bond_angstrom": 1.931, "share_of_its_oxygens_on_Si": 0.33, "share_of_its_oxygens_on_Hf": 0.59}}, "Si_O_Si_bridges": 42, "oxygens_on_one_Si": 12, "O_O_bonds": 0}, "structure_from_the_learned_potentials": {"cell_angstrom": [10.5, 10.5, 30.0], "elements": "O O Si Si Si Si O Si O O O Si O O O O O O O O Si Si Si Si O O O O O O O Si O O O O O O Si O Si O O O Si Si Si Si O O Si Si Si O O O Si O O O O O O Si Si Si O O O O O O Hf O O O Hf O Hf O O Hf Hf O Hf O O O O Hf O Hf Hf O O O O O O O O O O O O O O O O Hf O O Hf Hf O Hf O O O O Hf Hf Hf O Hf Hf Hf Hf O O O O O O Hf O O O O Hf Hf O O Hf Pr O O Ta Ta O O O O Ta O O O O O O Pr Ta Ta O O O O Ta O O", "tags": "01000011111001110101001001000010001001101101101111101111101100010011000011211122222122212221112211222121211111121222211212121221121122211211212111111111111111111111111111", "positions_angstrom": [[1.488, 1.186, 7.182], [2.669, 0.761, 13.133], [5.208, 3.607, 6.526], [2.001, 6.512, 8.746], [0.108, 1.765, 7.876], [2.524, 10.424, 6.956], [8.783, 2.814, 11.286], [6.03, 0.147, 14.044], [4.482, 4.542, 13.136], [5.148, 10.197, 12.717], [7.094, 1.345, 13.585], [10.142, 4.735, 8.176], [2.964, 9.984, 8.474], [7.572, 8.209, 10.919], [3.676, 0.839, 10.711], [3.982, 8.779, 15.636], [0.076, 7.246, 5.382], [8.625, 7.294, 13.215], [6.92, 10.474, 6.394], [6.939, 9.495, 14.763], [5.449, 0.636, 6.728], [6.545, 5.991, 6.667], [4.784, 5.704, 12.035], [3.738, 6.014, 6.39], [5.057, 3.62, 8.142], [6.722, 3.844, 10.103], [7.717, 6.801, 5.911], [5.443, 2.107, 6.049], [2.614, 6.814, 5.558], [1.752, 9.341, 6.024], [2.13, 7.157, 10.196], [5.653, 4.68, 9.205], [9.348, 0.839, 7.367], [1.266, 7.563, 7.75], [5.482, 9.58, 10.064], [9.539, 5.99, 7.355], [3.376, 6.123, 7.976], [2.763, 9.149, 11.786], [8.222, 4.158, 10.588], [9.103, 8.836, 6.497], [3.672, 10.461, 12.127], [10.365, 1.599, 9.497], [10.342, 3.314, 7.396], [10.277, 0.779, 11.903], [7.68, 2.495, 14.569], [9.23, 7.217, 6.311], [3.496, 4.589, 14.479], [5.317, 3.271, 16.31], [4.733, 5.29, 10.434], [9.103, 4.393, 9.296], [9.292, 1.366, 10.742], [4.172, 0.146, 9.353], [2.366, 7.582, 11.733], [8.757, 3.62, 14.233], [8.334, 5.557, 11.389], [3.875, 3.434, 15.62], [7.664, 6.94, 11.922], [7.96, 9.428, 8.591], [2.242, 10.448, 16.993], [7.993, 0.377, 10.608], [6.523, 4.466, 6.1], [3.907, 4.44, 5.963], [3.986, 0.092, 6.208], [7.15, 9.551, 10.03], [1.427, 7.761, 6.134], [8.323, 10.082, 7.165], [6.196, 6.437, 12.437], [3.612, 6.77, 12.296], [5.176, 6.732, 6.2], [1.083, 5.178, 8.786], [6.45, 5.825, 8.318], [5.37, 0.556, 8.347], [7.436, 1.757, 20.588], [4.904, 0.776, 15.0], [7.422, 4.372, 22.796], [3.87, 0.395, 18.879], [3.949, 1.726, 20.414], [9.136, 5.724, 20.931], [7.422, 8.153, 24.175], [0.427, 6.907, 22.593], [3.922, 4.378, 22.805], [5.672, 5.489, 23.079], [3.92, 8.156, 24.18], [0.317, 8.331, 18.592], [5.672, 0.245, 23.087], [0.422, 4.377, 22.805], [9.172, 1.608, 24.567], [3.947, 5.79, 19.035], [2.171, 1.612, 24.575], [3.922, 2.908, 24.199], [5.672, 1.61, 24.565], [0.437, 7.209, 20.554], [7.395, 7.114, 20.359], [9.278, 5.099, 17.184], [2.172, 9.305, 24.612], [2.172, 4.057, 24.618], [2.121, 5.765, 20.906], [9.163, 8.265, 20.72], [9.168, 4.053, 24.617], [0.425, 9.631, 22.795], [3.914, 1.659, 22.612], [5.636, 0.705, 21.063], [2.17, 6.862, 24.558], [5.82, 3.093, 20.384], [7.42, 1.655, 22.61], [6.435, 7.147, 16.326], [10.296, 5.816, 14.927], [3.225, 8.089, 18.126], [7.284, 5.391, 19.151], [4.173, 0.04, 16.719], [7.856, 2.644, 18.578], [3.91, 6.907, 22.594], [0.074, 6.725, 17.221], [0.424, 8.155, 24.18], [5.674, 9.3, 24.607], [2.172, 0.25, 23.092], [7.422, 9.627, 22.788], [5.679, 8.157, 20.321], [8.705, 10.207, 17.227], [3.92, 9.632, 22.795], [2.088, 9.836, 18.928], [0.422, 2.908, 24.199], [2.142, 4.511, 19.257], [9.173, 6.858, 24.547], [9.207, 9.673, 19.24], [9.172, 5.488, 23.079], [2.172, 5.495, 23.084], [3.951, 7.263, 20.462], [2.198, 0.52, 20.858], [5.675, 4.054, 24.618], [9.119, 7.774, 15.877], [2.158, 3.035, 20.681], [5.67, 6.86, 24.545], [0.424, 1.66, 22.612], [7.422, 2.906, 24.195], [2.18, 8.34, 20.503], [9.214, 0.483, 20.979], [9.171, 9.298, 24.605], [1.793, 5.603, 17.166], [9.163, 4.412, 19.259], [9.173, 0.244, 23.088], [1.313, 7.719, 15.73], [7.42, 6.901, 22.591], [0.453, 1.891, 20.475], [7.73, 5.52, 15.411], [6.13, 9.959, 17.237], [0.351, 0.43, 19.044], [7.424, 8.658, 16.542], [7.358, 1.105, 17.526], [5.784, 4.471, 17.286], [3.848, 5.994, 15.263], [7.944, 8.056, 18.474], [1.972, 4.319, 14.174], [0.808, 0.505, 13.433], [1.051, 7.306, 12.658], [6.385, 3.43, 15.071], [5.57, 5.706, 20.936], [0.15, 9.419, 14.082], [0.353, 1.652, 14.69], [9.184, 3.011, 20.722], [0.489, 3.683, 15.733], [10.327, 7.494, 14.126], [5.459, 4.58, 19.252], [0.273, 5.82, 19.113], [5.519, 1.892, 17.156], [0.461, 3.307, 18.777], [8.168, 1.814, 15.955], [3.07, 7.364, 16.359], [3.859, 3.337, 18.915], [7.427, 0.245, 19.281]]}, "structure_after_r2SCAN": {"cell_angstrom": [10.5, 10.5, 30.0], "elements": "O O Si Si Si Si O Si O O O Si O O O O O O O O Si Si Si Si O O O O O O O Si O O O O O O Si O Si O O O Si Si Si Si O O Si Si Si O O O Si O O O O O O Si Si Si O O O O O O Hf O O O Hf O Hf O O Hf Hf O Hf O O O O Hf O Hf Hf O O O O O O O O O O O O O O O O Hf O O Hf Hf O Hf O O O O Hf Hf Hf O Hf Hf Hf Hf O O O O O O Hf O O O O Hf Hf O O Hf Pr O O Ta Ta O O O O Ta O O O O O O Pr Ta Ta O O O O Ta O O", "tags": "01000011111001110101001001000010001001101101101111101111101100010011000011211122222122212221112211222121211111121222211212121221121122211211212111111111111111111111111111", "positions_angstrom": [[1.488, 1.186, 7.182], [2.557, 0.928, 13.055], [5.208, 3.607, 6.526], [2.001, 6.512, 8.746], [0.108, 1.765, 7.876], [2.524, 10.424, 6.956], [8.778, 2.856, 11.272], [5.93, 0.451, 13.884], [4.232, 4.686, 13.03], [5.052, 10.404, 12.605], [6.932, 1.685, 13.384], [10.142, 4.735, 8.176], [2.964, 9.984, 8.474], [7.492, 8.234, 10.858], [3.65, 0.982, 10.612], [3.829, 9.028, 15.52], [0.076, 7.246, 5.382], [8.554, 7.402, 13.122], [6.92, 10.474, 6.394], [6.873, 9.827, 14.578], [5.449, 0.636, 6.728], [6.545, 5.991, 6.667], [4.717, 5.808, 11.973], [3.738, 6.014, 6.39], [5.057, 3.62, 8.142], [6.703, 3.856, 10.122], [7.717, 6.801, 5.911], [5.443, 2.107, 6.049], [2.614, 6.814, 5.558], [1.752, 9.341, 6.024], [2.092, 7.199, 10.174], [5.653, 4.68, 9.205], [9.348, 0.839, 7.367], [1.266, 7.563, 7.75], [5.434, 9.595, 10.053], [9.539, 5.99, 7.355], [3.376, 6.123, 7.976], [2.714, 9.322, 11.638], [8.212, 4.19, 10.57], [9.103, 8.836, 6.497], [3.565, 10.652, 12.05], [10.339, 1.62, 9.487], [10.342, 3.314, 7.396], [10.221, 0.803, 11.869], [7.505, 2.842, 14.366], [9.23, 7.217, 6.311], [3.247, 4.807, 14.369], [5.157, 3.597, 16.132], [4.715, 5.345, 10.388], [9.064, 4.378, 9.252], [9.25, 1.403, 10.719], [4.172, 0.146, 9.353], [2.365, 7.748, 11.664], [8.581, 3.97, 14.031], [8.329, 5.633, 11.288], [3.686, 3.682, 15.504], [7.617, 6.973, 11.852], [7.96, 9.428, 8.591], [2.068, 10.748, 16.747], [7.939, 0.427, 10.567], [6.523, 4.466, 6.1], [3.907, 4.44, 5.963], [3.986, 0.092, 6.208], [7.107, 9.59, 10.003], [1.427, 7.761, 6.134], [8.323, 10.082, 7.165], [6.185, 6.412, 12.419], [3.678, 7.016, 12.185], [5.176, 6.732, 6.2], [1.083, 5.178, 8.786], [6.45, 5.825, 8.318], [5.37, 0.556, 8.347], [7.215, 2.131, 20.354], [4.793, 1.061, 14.838], [7.187, 4.803, 22.559], [3.655, 0.78, 18.649], [3.728, 2.127, 20.185], [8.893, 6.136, 20.71], [7.188, 8.584, 23.938], [0.192, 7.337, 22.356], [3.687, 4.808, 22.568], [5.438, 5.919, 22.842], [3.686, 8.586, 23.943], [0.117, 8.688, 18.375], [5.438, 0.675, 22.85], [0.187, 4.807, 22.568], [8.937, 2.038, 24.33], [3.743, 6.168, 18.723], [1.936, 2.042, 24.338], [3.687, 3.338, 23.962], [5.438, 2.04, 24.328], [0.219, 7.614, 20.334], [7.169, 7.514, 20.149], [9.053, 5.403, 17.006], [1.938, 9.735, 24.374], [1.937, 4.487, 24.381], [1.933, 6.189, 20.644], [8.944, 8.67, 20.508], [8.934, 4.483, 24.38], [0.19, 10.061, 22.558], [3.68, 2.089, 22.375], [5.41, 1.11, 20.811], [1.936, 7.292, 24.321], [5.629, 3.492, 20.153], [7.186, 2.085, 22.373], [6.23, 7.498, 16.1], [10.182, 6.09, 14.886], [3.055, 8.446, 18.024], [7.07, 5.784, 18.943], [4.011, 0.35, 16.544], [7.676, 2.981, 18.36], [3.675, 7.337, 22.357], [-0.113, 7.033, 17.052], [0.189, 8.585, 23.943], [5.439, 9.731, 24.37], [1.937, 0.681, 22.856], [7.187, 10.058, 22.552], [5.45, 8.538, 20.07], [8.538, 10.555, 17.014], [3.686, 10.062, 22.558], [1.873, 10.224, 18.721], [0.187, 3.338, 23.962], [1.93, 4.891, 19.028], [8.938, 7.288, 24.31], [9.014, 10.054, 19.027], [8.937, 5.918, 22.842], [1.937, 5.925, 22.847], [3.707, 7.659, 20.177], [1.977, 0.932, 20.614], [5.44, 4.484, 24.38], [8.958, 8.043, 15.728], [1.914, 3.437, 20.458], [5.436, 7.29, 24.308], [0.189, 2.09, 22.375], [7.187, 3.336, 23.958], [1.938, 8.763, 20.31], [9.004, 0.89, 20.734], [8.936, 9.728, 24.368], [1.592, 5.855, 17.03], [8.924, 4.794, 19.077], [8.939, 0.675, 22.851], [1.213, 7.976, 15.609], [7.186, 7.331, 22.354], [0.229, 2.285, 20.237], [7.562, 5.84, 15.254], [5.968, 10.271, 17.033], [0.145, 0.81, 18.801], [7.269, 8.965, 16.36], [7.181, 1.433, 17.31], [5.63, 4.823, 17.068], [3.619, 6.238, 15.099], [7.754, 8.41, 18.264], [1.728, 4.522, 14.085], [0.702, 0.697, 13.444], [1.052, 7.51, 12.607], [6.206, 3.768, 14.872], [5.306, 6.1, 20.687], [-0.009, 9.629, 14.085], [0.18, 1.938, 14.572], [8.968, 3.41, 20.522], [0.203, 3.94, 15.68], [10.261, 7.717, 14.014], [5.249, 4.969, 19.027], [0.035, 6.178, 18.928], [5.356, 2.224, 16.98], [0.234, 3.669, 18.522], [8.007, 2.172, 15.75], [2.955, 7.614, 16.269], [3.65, 3.714, 18.707], [7.216, 0.59, 19.066]]}, "notes_on_the_results": {"known_limit": "Where our DFT code holds a lanthanide's 4f shell in the core, it uses pslibrary's PAW files with an added f projector. That projector was set by agreement with VASP, so a repeat in VASP isn't wholly independent. "}, "run_times": ["melt and quench of 2 cells with the learned potential PET-MAD, 64 runs (170 atoms): 3,091 to 5,997 s each on 4 vCPUs (AMD EPYC, Intel Xeon).", "r²SCAN relaxation in our DFT code, 128 runs (170 atoms): 136 to 836 s each on 16 vCPUs (AMD EPYC, Intel Xeon).", "HSE06 single point in our DFT code, 4 runs (170 atoms): 491 to 578 s each on 16 vCPUs (AMD EPYC)."]}